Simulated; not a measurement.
{"formula": "K2YNb5O15", "space_group": "P4/mbm", "property": "electric field gradients and quadrupole couplings", "method": {"name": "r²SCAN", "program": "dft", "known_error": "In our tests on 74 crystals, 83 quadrupole couplings of various elements lay typically 10% from the measured ones, and within 25% four times in five, though small ones can be far off."}, "notes": ["The gradients are for atoms at rest. Vzz is the tensor's principal value of largest size. A coupling is the size of eQVzz/h, for the isotope's tabulated quadrupole moment Q (Stone, IAEA, INDC(NDS)-0833, 2021). A site's number counts its element's sites in the structure's order.", "The remaining notes are on the crystal's structure and ground state.", "The gap in r²SCAN is typically 20 to 30% too narrow, by our tests."], "caution": "Some of these results are doubtful; see the notes after them.", "values": {"sites": {"K": {"Vzz_1e21_V_per_m2": 1.67, "asymmetry": 0.39, "isotope": "39K", "quadrupole_coupling_size_MHz": 2.44, "highest_NQR_line_MHz": 1.25}, "Y": {"Vzz_1e21_V_per_m2": 1.89, "asymmetry": 0.0}, "Nb1": {"Vzz_1e21_V_per_m2": -6.13, "asymmetry": 0.06, "Vzz_axis": "along c (towards a neighbouring O)", "isotope": "93Nb", "quadrupole_coupling_size_MHz": 47.4, "highest_NQR_line_MHz": 7.9}, "Nb2": {"Vzz_1e21_V_per_m2": -2.96, "asymmetry": 0.61, "Vzz_axis": "at right angles to c", "isotope": "93Nb", "quadrupole_coupling_size_MHz": 22.9, "highest_NQR_line_MHz": 3.7}, "O1": {"Vzz_1e21_V_per_m2": -0.62, "asymmetry": 0.62, "isotope": "17O", "quadrupole_coupling_size_MHz": 0.382, "highest_NQR_line_MHz": 0.108}, "O2": {"Vzz_1e21_V_per_m2": 0.52, "asymmetry": 0.09, "isotope": "17O", "quadrupole_coupling_size_MHz": 0.322, "highest_NQR_line_MHz": 0.096}, "O3": {"Vzz_1e21_V_per_m2": 2.39, "asymmetry": 0.74, "isotope": "17O", "quadrupole_coupling_size_MHz": 1.48, "highest_NQR_line_MHz": 0.408}, "O4": {"Vzz_1e21_V_per_m2": 1.05, "asymmetry": 0.83, "isotope": "17O", "quadrupole_coupling_size_MHz": 0.652, "highest_NQR_line_MHz": 0.177}, "O5": {"Vzz_1e21_V_per_m2": 1.7, "asymmetry": 0.03, "isotope": "17O", "quadrupole_coupling_size_MHz": 1.05, "highest_NQR_line_MHz": 0.316}}}, "structure": {"cell": {"a": 12.556, "c": 3.901}, "sites": [["K", "4g", 0.1703, 0.6703, 0], ["Y", "2a", 0, 0, 0], ["Nb", "2c", 0, 0.5, 0.5], ["Nb", "8j", 0.0764, 0.2124, 0.5], ["O", "2d", 0, 0.5, 0], ["O", "4h", 0.283, 0.783, 0.5], ["O", "8i", 0.0774, 0.1871, 0], ["O", "8j", 0.0017, 0.658, 0.5], ["O", "8j", 0.0592, 0.8688, 0.5]], "relaxed_in": "r²SCAN", "starting_structure": "a calculated one from the Materials Cloud three-dimensional crystals database, as copied in the data set Massive Atomic Diversity"}, "ground_state": {"method": "r²SCAN", "program": "dft", "energy_above_hull_meV_per_atom": 33, "magnetic_order": "none"}, "notes_on_the_results": {"notes": ["By Löwdin's projections, Nb1's d orbitals hold 3.00 electrons, and dxy + dx²−y² − (dxz + dyz)/2 − dz² is −0.05, with z along the axis of Vzz; Nb2's d orbitals hold 3.01 electrons, and dxy + dx²−y² − (dxz + dyz)/2 − dz² is −0.01, with z along the axis of Vzz. These counts move charge from anions to cations, so they compare only between sites with like neighbours, and to about 0.03 electron. A positive imbalance makes Vzz more positive, but uneven p orbitals, which aren't counted, often outweigh it.", "Where the asymmetry is near 1, Vzz's sign and axis say little.", "The remaining notes are on the crystal's structure and ground state.", "Another structure of this formula, one from the Materials Project in space group Cmmm, lies 17 meV per atom below the crystal."]}, "run_times": {"this_property": ["r²SCAN single point with electric field gradients (46 atoms, 90 k-points): 30 s on 16 vCPUs (Intel Xeon).", "r²SCAN single point (46 atoms, 90 k-points): 69 s on 16 vCPUs (Intel Xeon).", "Together these used 26 vCPU-minutes."]}}